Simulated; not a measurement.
{"property": "adsorption energy", "adsorbate": "GeH4", "adsorbate_name": "germane", "adsorbate_formula": "H4Ge", "surface": "bare Al(111)", "series": ["Adsorption of the hydrides of Ge, As, Se and Br on bare Al(111), changing the element", "Adsorption of the compounds MH4 on bare Al(111), changing the central atom M", "Adsorption of GeH4 on the close-packed faces of bare metals, changing the metal"], "definition": "The energy of the slab with one adsorbate, less those of the relaxed clean slab and the free adsorbate, so that a negative one means binding. It has no zero-point, thermal or spin–orbit term.", "method": "Plane-wave PAW DFT, with a dipole correction and Gaussian smearing of 0.2 eV, extrapolated to none. r²SCAN+rVV10 relaxed the slabs at a cutoff of 570 eV with a shifted 2×2 mesh, and their energies are single points with a Γ-centred 3×3 mesh. rev-vdW-DF2 and vdW-DF2 each relaxed the lowest structure and its references again, with no search of its own (so a looser form may be lower in it) and with the slab scaled to its own lattice, at 510 eV (570 for vdW-DF2). The free adsorbate is in a box, at Γ with 0.01 eV of smearing. The DFT code's cutoffs are the middle of a smooth edge, and its single points have its search for lower electronic states. The slab's runs have no spin.", "slab": "The slab was cut from the bulk crystal, with 4 atomic layers. The lowest 2 are held at the bulk's places. Its cell has 64 Al, and one adsorbate on one side, which is 0.91 per nm².", "search": "The learned potential PET-MAD with D3 and another learned potential proposed poses from 208 starts and 48 further moves. DFT took a few steps in 10 trials, and went on to relax 4. The search was for the whole molecule, and didn't look for its reactions, whose products may lie much lower. Starts were put in contact, so a barrier may lie between the gas and a structure here.", "known_errors": "Against 16 measured energies of NH₃ and small organic molecules on Cu, Ag, Au and Pt, r²SCAN+rVV10 failed our check. It missed them by 0.22 eV on average (31% of their mean), always binding too strongly, and changes between like cases by 0.22 eV (42%). The other methods' errors in the energies were 11% in rev-vdW-DF2, 34% in vdW-DF2 and 55% in RPBE (4 cases). None of those adsorbates had Ge. Against the RPA on its own structures, on Cu, Ru, Mo and TiN, r²SCAN+rVV10 bound molecules more strongly by 0.42 eV on average (44%, in 38 cases), and atoms and radicals by 0.45 eV (12%, in 17). rev-vdW-DF2 did so by 21% and 13%. In 70 random cases, two searches that were at least as thorough as this one differed by over 0.05 eV in five (by up to 1.2 eV, or about 50%), and in a sixth only one of them found a minimum with the molecule whole. So a lower structure is missed in a few per cent or more. In 25 cases, 1.3 to 2 times the area moved the energy by 0.02 eV on average (1%), and 0.19 at most. On ten metallic faces two more held layers moved CO's and O's energies by 0.06 eV on average (2%), and by 0.13 at most.", "adsorption_energy_eV": {"r²SCAN+rVV10": -0.2, "rev-vdW-DF2": -0.21, "vdW-DF2": -0.2}, "agreement": "The 3 functionals agree on the sign. They span 0.01 eV, or 5% of r²SCAN+rVV10's value.", "in_r²SCAN+rVV10": {"geometry": {"about": "A bond here is a distance within 0.4 Å of the sum of two covalent radii, or 0.3 Å with H.", "binding": "No atom of it is within bonding distance of the surface, and it has no ordinary hydrogen bond.", "pair_that_comes_nearest_to_a_bond_ang": {"adsorbate Ge to surface Al": 4.12}, "height_of_its_lowest_Ge_over_the_outermost_Al_ang": 3.77, "its_most_changed_bonds_free_and_adsorbed_ang": {"Ge–H": [[1.519, 1.524], [1.519, 1.524], [1.519, 1.524], [1.52, 1.523]]}, "largest_move_in_the_slab_but_for_H_ang": {"Al": 0.03}, "shortest_distance_to_its_periodic_images_ang": 8.8}, "parts_of_the_energy_eV": {"straining_the_slab": 0.0, "straining_the_adsorbate": 0.0, "joining_the_two_in_those_shapes": -0.2}, "rVV10's_term_within_the_whole_eV": -0.12, "bader_charges_e": {"warning": "Some basins in these runs were ill defined or lay off the nuclei, so these charges are less sure than usual.", "net_on_the_adsorbate's_atoms": -0.03}, "dipole_of_the_free_adsorbate_debye": 0.0, "work_function_clean_and_covered_eV": [4.17, 4.08], "vibrations": {"about": "Harmonic and unscaled. The slab is fixed. Modes against the surface are rough, and those under 100 cm⁻¹ aren't listed.", "free_per_cm": [2177, 2176, 2176, 2163, 942, 941, 822, 820, 820], "adsorbed_per_cm": [2156, 2146, 2146, 2133, 923, 923, 808, 808, 797, 109, 108], "change_of_zero_point_energy_on_adsorption_eV": 0.01}, "structure": {"about": "In Å, from the slab's nearest atom, with z along the outward normal.", "cell_ang": [[11.281, 0.0, 0.0], [-5.641, 9.77, 0.0], [0.0, 0.0, 24.0]], "adsorbate": ["Ge -1.37 -0.82 3.79", "H -0.13 -0.10 3.27", "H -1.38 -2.25 3.28", "H -2.62 -0.10 3.28", "H -1.37 -0.82 5.32"], "nearest_atoms_of_the_slab": ["Al 0.00 0.00 0.00", "Al -2.82 0.00 0.00", "Al -1.41 -2.44 0.00", "Al 1.41 -2.44 0.03", "Al -1.41 2.44 0.02", "Al -4.23 -2.44 0.02", "Al 2.82 0.00 0.03", "Al 0.00 -4.89 0.03", "Al 1.41 2.44 0.02", "Al -4.23 2.44 0.03"]}}, "as_the_other_functionals_relaxed_it": {"rev-vdW-DF2": {"lattice_longer_by_percent": 1.3, "distance_from_its_Ge_to_Al_ang": 4.12}, "vdW-DF2": {"lattice_longer_by_percent": 2.6, "distance_from_its_Ge_to_Al_ang": 4.38}}, "orbital_levels_from_the_vacuum_eV": {"about": "An empty level within 1.2 eV of the vacuum is left out.", "r²SCAN+rVV10": {"free_adsorbate": {"highest_filled": -8.66}}}, "runs_below": "They are those on the slab with its adsorbate, and any that ran out of memory. The references' had like inputs, and are left out with their warnings. The first steps were stopped after six on purpose, which the DFT code can call a failure.", "run_times": ["relaxations with a learned potential, and not DFT (69 atoms): 12 s on one shared H100.", "search for poses with the learned potential PET-MAD-S 1.6.0 and D3 (69 atoms): 700 s on 16 vCPUs (AMD EPYC).", "r²SCAN+rVV10 first steps from several poses in the DFT code, 3 runs (69 atoms): 410 to 528 s each on 8 vCPUs (Intel Xeon).", "r²SCAN+rVV10 relaxation, 3 runs (69 atoms): 22 to 145 s each on 8 vCPUs (AMD EPYC, Intel Xeon).", "r²SCAN+rVV10 forces at displaced structures, for vibrations, in the DFT code (69 atoms): 874 s on 8 vCPUs (AMD EPYC).", "r²SCAN+rVV10 single point, 3 runs (69 atoms): 67 to 123 s each on 8 vCPUs (AMD EPYC, Intel Xeon).", "rev-vdW-DF2 relaxation (69 atoms): 39 s on 8 vCPUs (AMD EPYC).", "rev-vdW-DF2 single point (69 atoms): 67 s on 8 vCPUs (Intel Xeon).", "vdW-DF2 relaxation (69 atoms): 55 s on 8 vCPUs (AMD EPYC).", "vdW-DF2 single point (69 atoms): 60 s on 8 vCPUs (Intel Xeon)."]}